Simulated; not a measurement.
{"property": "capture of carriers at a defect's level", "host": "zinc-blende InP", "formula": "InP", "space_group": "F-43m", "defect": "an interstitial P", "symbol": "P_i", "level": "(+3/+2)", "series": ["Capture at the levels of P_i in zinc-blende InP", "Capture at the (+3/+2) level of P_i in zinc-blende InP, alone and with a neighbouring defect", "Capture at the (+3/+2) level of interstitials in zinc-blende InP", "Capture at the (+3/+2) level of interstitial P, in several hosts"], "method": "Every value is calculated by DFT, and not measured, in our plane-wave PAW DFT code. Each is under its method's name: the screened hybrid HSE06; DD-r²SCAN, which is r²SCAN with a share of 1/ε∞ = 0.103 of unscreened exact exchange; the middle-range hybrid HISS; or plain r²SCAN, whose gap is too narrow. The cell has 216 sites, on r²SCAN's lattice, with one mean-value k-point and smooth cutoffs centred on 300 eV (HSE06 and HISS) and 360 eV (DD-r²SCAN and r²SCAN). Each charge's start came from a search of many sites, shapes and spins in r²SCAN and HSE06. HSE06 relaxed those starts. To find two states that a downhill path joins, one charge's structure is then given the other charge and relaxed. Each method relaxed both states at those spins, and followed each along the line through the minima, with closed shells kept unpolarised. Lower electronic states were searched for at both minima's structures, and not at the other points. The points take a looser SCF tolerance than the default, which moved a test's energy by under 0.2 meV. Where the carrier leaves its orbital on the defect, the difference of the two curves is extended as a straight line. Levels have Kumagai and Oba's correction (Phys. Rev. B 89, 195205), and count from that method's own band edges. The ions beyond the cell are added, as a second vibration that a point charge displaces, to the relaxation energies, Huang–Rhys factors, light, barriers and cross-sections. Cross-sections follow Alkauskas, Yan and Van de Walle (Phys. Rev. B 90, 075202), on each method's anharmonic curves. All take HSE06's electron–phonon coupling with the bands within 26 meV of the edge, uncorrected for the cell's charge, and a point charge's Sommerfeld factor at HSE06's harmonic mean mass. That analysis is by our own code. There is no spin–orbit coupling, dispersion term, vibrational entropy or narrowing of the gap by vibrations.", "lab_check": {"result": "This kind missed most of the marks that were set before it was compared with measurements. Only its levels passed. The figures are HSE06's, mostly for Si, Ge and GaN, and no gate oxide or silicon nitride was checked.", "levels": "Passed in HSE06 and DD-r²SCAN, and missed in the other two. 55 of 57 were found, and missed by 0.13 eV on average (10% of the gap), and by up to 0.67. DD-r²SCAN's missed by 0.13, HISS's by 0.18 and r²SCAN's by 0.28. Differences within a host missed by 0.14 eV, which is 90% of their mean size, though those over 0.2 eV had the right sign in 93% of pairs. The only three in oxides (Ga₂O₃ and ZnO) were all about 0.4 eV too shallow (34 to 71% of their depth). HSE06's gaps of GaN and AlN are 8% too narrow, and the other hybrids' 5 to 16% too wide. Oxides' gaps may be further off.", "relaxation_energies": "Missed. 20 were too large by 0.17 eV on average (53% of the measured mean), as an offset and not a factor, and the other hybrids' were larger still. In GaN about 0.07 eV of that comes from how the measured ones are defined. Changes within a host were good to 28%, and those over 0.1 eV had the right sign in 96% of pairs. Ten phonon energies were 37% too low, largely as they leave out the ions beyond the cell.", "light": "Missed. All 16 energies were too low, by 0.45 eV on average (17%; DD-r²SCAN's missed by 12% and HISS's by 11%) and by up to 1.3 in ZnO, though changes over 0.2 eV within a host all had the right sign. Ten widths in GaN were within 11% on average, but their order was unreliable.", "cross_sections": "Missed badly. 30 of 44 got a value. The 16 that release under three times their relaxation energy were off by a median factor of 10, and by up to 10⁵. The other 14 were off by a median factor of about 6,000, and by up to 10¹⁰ or more, nearly all too low, as were all 7 at attractive centres.", "barriers": "Missed. The cross-sections' own had a value for only 11, which missed by 0.02 eV on average, or as much as their size. Of the 16 classical barriers on the curves, 8 were under 0.1 eV, and the rest were 0.12 to 2.3 eV. So a high barrier or a small cross-section here doesn't show that the real capture is slow."}, "known_error": "A random sample, of 69 levels of 25 defects, was repeated in HSE06 in a cell about twice as large, at one k-point. In gaps over 2 eV the levels moved by 0.3% of the gap on average, the relaxation energies by 1.5% of their mean and the barriers by 5% of theirs. In narrower gaps those were 1.3%, 7% and 27%, the last mostly in a few cases. Cross-sections typically moved under twofold, but at worst by over 10⁵ (in Ge). By the later, fuller set of those repeats, about one in nine distances between the minima, and one in seven Huang–Rhys factors, moved by 10% or more. Searching 26 crossings in all coordinates changed their barriers by about 20% of their mean, and lowered 5 by over 0.1 eV. In a small cell, VASP's HSE06 repeated 172 sums of the two relaxation energies to 0.3% of their mean in the wider gaps, and to 0.5% in the narrower. In one more it ended in another electronic state, and was 55% higher. A barrier that rests on an extended curve is rough. Searching 47 defects again, with three times the random moves, found a state that was over 0.1 eV lower at 5 of their 154 stable charges (3%), all in oxides.", "definitions": "Q is the mass-weighted distance along the straight line from the higher charge's minimum (x = 0) to the lower's (x = 1). A charge's relaxation energy is its energy at the other's structure above its own minimum. Its phonon energy is from the cell's curvature along Q about that minimum, and its Huang–Rhys factor counts the phonons in its relaxation. A barrier on the curves is the least classical energy at which the two states meet, with the carrier at its band's edge. Tunnelling or a crossing off the line can make a real activation energy far lower, and a repulsive centre's field adds to it. Marcus's is (released − λ)²/4λ, for the mean relaxation energy λ, where the two are within twofold. A capture is inverted if it releases more than the final charge's relaxation energy. Light's energies are vertical ones, between the level and that band's edge. They're given where they lie in the gap and both charges keep the carrier on the defect, and don't show that it glows. A width is at half height, for a Gaussian. It takes one vibration along the line for all those in the cell, and so is narrower than they would give wherever soft and stiff ones both take part. A cross-section is for direct capture by many phonons alone, into one final structure, and is the coefficient over √(3kT/m), with the density-of-states mass. It leaves out capture through excited or hydrogen-like states, other vibrations, Auger capture and light, so a real one can be far larger. The carrier is taken to be in its band, though many oxides trap holes by themselves. A host's atom between the sites, with an empty site beside it, has sometimes just swung aside by about 1 Å, with its bonds whole. A small v is a vacancy.", "notes_with_values_in_HSE06_unless_they_name_another_method": ["Some of these results are doubtful; see the notes after them."], "band_gap_eV": {"HSE06": 1.35, "DD-r²SCAN": 1.48, "HISS": 1.73, "r²SCAN": 1.03}, "level_above_valence_band_eV": {"HSE06": 0.25, "DD-r²SCAN": 0.19, "HISS": 0.32, "r²SCAN": 0.0}, "distance_between_the_minima_u½Å": {"HSE06": 5.31, "DD-r²SCAN": 5.46, "HISS": 5.6, "r²SCAN": 5.4}, "longest_move_of_an_atom_Å": {"HSE06": 0.6, "DD-r²SCAN": 0.63, "HISS": 0.62, "r²SCAN": 0.63}, "part_of_each_relaxation_energy_from_ions_beyond_the_cell_eV": 0.03, "states": [{"charge": 3, "net_spin_μB": 0, "structure_in_HSE06": "One P lies between the sites, with 4 P at 2.35 to 2.37 Å.", "relaxation_energy_eV": {"HSE06": 0.61, "DD-r²SCAN": 0.59, "HISS": 0.65, "r²SCAN": 0.54}, "phonon_energy_meV": {"HSE06": 22, "DD-r²SCAN": 21, "HISS": 24, "r²SCAN": 20}, "Huang_Rhys_factor": {"HSE06": 27.0, "DD-r²SCAN": 27.0, "HISS": 26.0, "r²SCAN": 26.0}}, {"charge": 2, "net_spin_μB": 1, "structure_in_HSE06": "One P lies between the sites, with 3 P at 2.33 Å and 3 In at 2.92 Å.", "relaxation_energy_eV": {"HSE06": 0.73, "DD-r²SCAN": 0.77, "HISS": 0.91, "r²SCAN": 0.68}, "phonon_energy_meV": {"HSE06": 17, "DD-r²SCAN": 17, "HISS": 19, "r²SCAN": 16}, "Huang_Rhys_factor": {"HSE06": 41.0, "DD-r²SCAN": 43.0, "HISS": 46.0, "r²SCAN": 41.0}}], "electron_capture": {"reaction": "P_i(+3) + e⁻ → P_i(+2)", "centre": "attractive", "energy_released_eV": {"HSE06": 1.1, "DD-r²SCAN": 1.29, "HISS": 1.41, "r²SCAN": 1.03}, "barrier_rests_on_an_extended_curve_in": "HSE06, DD-r²SCAN, HISS and r²SCAN", "barrier_on_the_curves_eV": {"HSE06": 0.18, "DD-r²SCAN": 0.36, "HISS": "0.2 to 0.3, by where the extension begins", "r²SCAN": 0.16}, "Marcus's_barrier_eV": {"HSE06": 0.07, "DD-r²SCAN": 0.13, "HISS": 0.13, "r²SCAN": 0.07}, "emitted_light_eV": {"HSE06": 0.37, "DD-r²SCAN": 0.51, "HISS": 0.49, "r²SCAN": 0.35}, "its_width_at_0_K_eV": {"HSE06": 0.18, "DD-r²SCAN": 0.19, "HISS": 0.19, "r²SCAN": 0.18}, "doubts_on_the_cross_section": "With the coupling at P_i(+3) instead, HSE06 gives 1.5e-17 cm². An attractive centre often captures much faster through its hydrogen-like states.", "direct_multiphonon_cross_section_at_300_K_cm²": {"HSE06": 5.4e-16, "DD-r²SCAN": 1.3e-17, "r²SCAN": 9.3e-16}, "its_range_among_the_hybrids_in_decades": 1.6, "in_HSE06": {"coupling_eV_per_u½Å": 0.0075, "coupling_taken_at": "P_i(+2)", "Sommerfeld_factor_at_300_K": 11.0, "coefficient_at_300_K_cm³_per_s": 2.2e-08, "cross_section_cm²": {"150 K": 2.2e-16, "450 K": 1e-15}, "its_activation_energy_near_300_K_eV": 0.04}}, "hole_capture": {"reaction": "P_i(+2) + h⁺ → P_i(+3)", "centre": "repulsive", "energy_released_eV": {"HSE06": 0.25, "DD-r²SCAN": 0.19, "HISS": 0.32, "r²SCAN": 0.0}, "barrier_on_the_curves_eV": {"HSE06": 0.08, "DD-r²SCAN": 0.11, "HISS": 0.08, "r²SCAN": 0.19}, "Marcus's_barrier_eV": {"HSE06": 0.06, "DD-r²SCAN": 0.09, "HISS": 0.07, "r²SCAN": 0.15}, "absorbed_light_that_frees_the_carrier_eV": {"HSE06": 0.98, "DD-r²SCAN": 0.97, "HISS": 1.24, "r²SCAN": 0.68}, "direct_multiphonon_cross_section_at_300_K_cm²": {"HSE06": 9.9e-18, "DD-r²SCAN": 4e-18, "HISS": 1.8e-17, "r²SCAN": 9.5e-20}, "its_range_among_the_hybrids_in_decades": 0.7, "in_HSE06": {"coupling_eV_per_u½Å": 0.013, "coupling_taken_at": "P_i(+3)", "Sommerfeld_factor_at_300_K": 0.0083, "coefficient_at_300_K_cm³_per_s": 1.4e-10, "cross_section_cm²": {"150 K": 2e-19, "450 K": 4.1e-17}, "its_activation_energy_near_300_K_eV": 0.11}}, "agreement_between_methods": {"the_level_lies": {"in the gap's lower half": "HSE06, DD-r²SCAN, HISS and r²SCAN"}, "the_lower_barrier_on_the_curves_is": {"the hole's": "HSE06 and DD-r²SCAN", "neither, within 0.05 eV or both too high": "r²SCAN"}, "the_electron's_capture_is": {"inverted": "HSE06, DD-r²SCAN, HISS and r²SCAN"}, "the_hole's_capture_is": {"not inverted": "HSE06, DD-r²SCAN, HISS and r²SCAN"}, "range_of_λ_among_the_hybrids_as_percent_of_its_mean": 16}, "atoms_in_HSE06": {"orbital_that_takes_the_carrier": "By Löwdin's projections at x = 0.5 and one k-point, which can make like atoms differ, it has 39% on P1 (mostly p), 6% on P2 (mostly p) and 5% on In8 (mostly p), and 5% on the half of the atoms that is furthest from the defect.", "bonds_and_near_distances_that_change_most_Å_from_+3_to_+2": ["P1–P2 2.351 → 3.191", "In8–P2 2.896 → 2.568", "In5–P1 3.169 → 2.916", "P1–In6 3.169 → 2.916", "P1–In4 3.169 → 2.916", "In7–P5 2.868 → 2.748"], "columns": "atom | place at x = 0, in Å from the defect's middle | move to x = 1, in Å | moments at x = 0 and 1, in μB | Bader charges likewise", "nearest_atoms": ["P1 | 0.00 0.00 0.00 | -0.35 0.35 -0.35 | 0.00 0.41 | 0.14 -0.06", "P2 | 1.36 -1.36 1.36 | 0.14 -0.14 0.14 | 0.00 0.01 | -0.84 -0.95", "P3 | 1.36 1.37 -1.37 | 0.06 0.05 -0.05 | 0.00 0.08 | -0.84 -0.83", "P4 | -1.37 1.37 1.36 | -0.05 0.05 0.06 | 0.00 0.08 | -0.84 -0.83", "P5 | -1.37 -1.37 -1.37 | -0.05 -0.06 -0.05 | 0.00 0.08 | -0.84 -0.83", "In1 | 3.17 0.01 -0.01 | -0.13 -0.05 0.05 | 0.00 0.02 | 0.98 0.99", "In2 | -0.01 0.01 3.17 | 0.05 -0.05 -0.13 | 0.00 0.02 | 0.98 0.99", "In3 | -0.01 -3.17 -0.01 | 0.05 0.13 0.05 | 0.00 0.02 | 0.98 0.99", "In4 | 0.00 3.17 0.00 | 0.03 0.05 0.03 | 0.00 0.02 | 0.97 0.97", "In5 | 0.00 0.00 -3.17 | 0.03 -0.03 -0.05 | 0.00 0.02 | 0.97 0.97", "In6 | -3.17 0.00 0.00 | -0.05 -0.03 0.03 | 0.00 0.02 | 0.97 0.97", "In7 | -3.03 -3.02 -3.02 | 0.00 0.04 0.00 | 0.00 0.01 | 0.95 0.96", "In8 | 3.03 -3.03 3.03 | -0.05 0.05 -0.05 | 0.00 0.01 | 0.96 0.98"]}, "curves_in_HSE06": {"columns": "x | Q in u½Å | the cell's energy in eV above its own minimum, of P_i(+3) | of P_i(+2). Brackets mark a point that the curve leaves out, as one charge's electrons are changing their state there or before it, and a dash one that wasn't obtained.", "points": ["-0.73 | -3.86 | 2.695 | –", "-0.60 | -3.20 | 1.474 | –", "-0.45 | -2.38 | 0.624 | –", "-0.37 | -1.96 | 0.369 | (1.050)", "0.00 | 0.00 | 0.000 | 0.698", "0.17 | 0.88 | 0.032 | 0.513", "0.33 | 1.77 | 0.104 | 0.351", "0.50 | 2.65 | 0.193 | 0.211", "0.67 | 3.54 | 0.298 | 0.100", "0.83 | 4.42 | 0.424 | 0.026", "1.00 | 5.31 | 0.582 | 0.000", "1.39 | 7.36 | (1.110) | 0.172", "1.71 | 9.08 | (1.608) | 0.613", "2.07 | 10.98 | – | 1.295", "2.57 | 13.62 | – | 2.917"]}, "host_crystal": {"primitive_cell_Å": ["2.9534 -2.9534 0.0000", "-2.9534 0.0000 -2.9533", "2.9534 2.9534 0.0000"], "supercell_matrix": [[-3, -6, -3], [-3, 0, 3], [-3, 0, -3]], "nearest_image_Å": 17.7, "means_over_directions_in_r²SCAN": {"optical_permittivity": 9.74, "static_permittivity": 12.7, "mean_longitudinal_optical_phonon_meV": 42}, "masses_of_one_band_and_valley_in_HSE06": {"electron": {"density_of_states": 0.081, "harmonic_mean": 0.081}, "hole": {"density_of_states": 0.68, "harmonic_mean": 0.17}}}, "notes_on_the_results": {"notes_with_values_in_HSE06_unless_they_name_another_method": ["P_i(+2) is never the lowest charge (a negative U), by at least 0.18 eV: +3 and +1 are equal at 0.07 eV from the valence band's edge.", "In HSE06, DD-r²SCAN, HISS and r²SCAN an atom moves by over 0.6 Å, so one straight vibration describes the change only roughly.", "In this host bonds that should be equal can come out slightly unequal. "]}, "run_times": ["HSE06 relaxation and search for lower electronic states in our DFT code, 3 runs (217 atoms): 30 to 40 s each on one H100.", "HSE06 in our DFT code: both charges' relaxations, the points of both curves, and the searches for lower electronic states (217 atoms): 330 s on one H100.", "HSE06 relaxation of the perfect supercell, and band edges in the primitive cell, in our DFT code (216 atoms): 16 s on one H200.", "HSE06 electron–phonon couplings with the band edges in our DFT code (217 atoms): 205 s on one H100.", "DD-r²SCAN in our DFT code: both charges' relaxations, the points of both curves, and the searches for lower electronic states (217 atoms): 408 s on one H100.", "DD-r²SCAN relaxation of the perfect supercell, and band edges in the primitive cell, in our DFT code (216 atoms): 21 s on one H200.", "HISS in our DFT code: both charges' relaxations, the points of both curves, and the searches for lower electronic states (217 atoms): 387 s on one H100.", "HISS relaxation of the perfect supercell, and band edges in the primitive cell, in our DFT code (216 atoms): 27 s on one H200.", "r²SCAN in our DFT code: both charges' relaxations, the points of both curves, and the searches for lower electronic states (217 atoms): 2,970 s on 32 vCPUs (AMD EPYC 9755).", "r²SCAN relaxation of the perfect supercell, and band edges in the primitive cell, in our DFT code (216 atoms): 27 s on 32 vCPUs (AMD EPYC)."]}